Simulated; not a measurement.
{"material": "amorphous SiO₂/largely crystalline HfO₂ with an oxide layer of 50% Lu and 50% Y", "family": "dipole layers between amorphous silica and largely crystalline hafnia", "design": {"dopant": "Lu", "codopant": "Y", "share": 50}, "added_cations_1e14_per_cm2": {"Lu": 3.63, "Y": 3.63}, "method": "Learned potentials made this structure. NEP89 quenched the two films, and PET-MAD relaxed them, and then, with every mass set to 25 u, melted the middle of the stack at 5000 K, held it at 3200 K for 4.5 ps, cooled it to 1400 K in 9 ps and then to 100 K, and relaxed it. r²SCAN at 500 eV (PAW, Γ point, dipole correction) then relaxed it for up to 12 steps, towards 0.12 eV/Å. Atoms tagged 0 stayed where the potentials put them, and those tagged 2 moved as one body. The undoped stacks' and crystalline oxides' values were calculated beforehand in the DFT code, with the same PAW files. A threshold shift is the vacuum step of a blank, which is the same stack with a layer of HfO₂, less this stack's.", "check_against_measurements": "This method missed its check: for six elements, differences between mean shifts were 0.32 V off, where 0.25 was allowed and predicting no change gives 0.44. That supports a large change's direction, and not its size. The other quantities are unchecked. No measured shift was compared for Lu. Measured with Y alone, in other stacks: −0.14 V for 0.1 nm of its oxide, and −0.22 V for 0.7 nm (Zheng et al., IEEE Transactions on Electron Devices, 2022).", "limits": "There is no silicon channel, gate metal or fixed charge, and the layer was put at the interface by hand. The potentials have no explicit long-range electrostatics. PET-MAD's energies favour large dipoles more than r²SCAN's do, so it probably exaggerates differences between layers. The slab's free faces can set its gap. The melt's height is fixed by an assumed volume for each oxide, which the added thickness mostly repeats.", "note": "This is one small glass. Its step scatters from glass to glass by 0.6 to 1.2 V, depending on the layer, so only the mean of many is a prediction. A state's shares are as the DFT code divides it among the atoms, and another division would give other shares.", "zero_of_the_shifts": "The blank only adds HfO₂ to HfO₂, which should shift nothing, yet its vacuum step lies 0.26 ± 0.05 V from that of the stack with no layer, for an unknown cause. So the zero of these shifts is unsure by about that much, and those from the blank were mostly more negative than the measured ones.", "threshold_shift_of_all_cells_V": {"mean": -0.373, "standard_error": 0.077, "cells": 128, "mean_from_the_stack_with_no_layer": -0.108}, "r2SCAN": {"vacuum_step_hafnia_less_silica_eV": -0.22, "slab_gap_eV": 3.958, "highest_filled_state_shares": {"O": 0.96, "Si": 0.0, "Hf": 0.04, "Lu": 0.0, "Y": 0.0}, "lowest_empty_state_shares": {"O": 0.59, "Si": 0.07, "Hf": 0.04, "Lu": 0.11, "Y": 0.19}, "threshold_shift_V": -0.787, "largest_force_left_eV_per_angstrom": 0.105, "dopants": {"Lu": {"effective_coordination_number": 4.68, "oxygen_bond_angstrom": 2.171, "share_of_its_oxygens_on_Si": 0.31, "share_of_its_oxygens_on_Hf": 0.5}, "Y": {"effective_coordination_number": 5.32, "oxygen_bond_angstrom": 2.26, "share_of_its_oxygens_on_Si": 0.3, "share_of_its_oxygens_on_Hf": 0.55}}, "Si_O_Si_bridges": 45, "oxygens_on_one_Si": 6, "O_O_bonds": 0}, "structure_from_the_learned_potentials": {"cell_angstrom": [10.5, 10.5, 29.0], "elements": "O Si O Si O O O O O O Si O Si O O O O Si O Si O O O Si O O Si O O O O Si Si Si O O Si O Si O O O O O O O Si Si Si O Si O Si Si O Si O O O O Si O Si Si O O O O O O Si O O Hf O O Hf Hf Hf Hf O Hf O O Hf O Hf Hf Hf Hf O Hf O O O Hf O O Hf Hf O O O O O O O O O O O Hf Hf O O O O O Hf O Hf Hf O Hf Hf O O O Hf O O O O O O O Hf O O O O O O O O O Lu O O O O Y O Lu O Y Lu Y O O O Lu O Y", "tags": "01110011101001001010010001100110000011100011000111010000011110111111101121121222211212222111122112211222212212121121222121121112222112111112121111111111111111111111", "positions_angstrom": [[3.092, 1.121, 7.491], [0.603, 7.411, 11.811], [5.12, 6.406, 9.812], [6.823, 9.571, 11.022], [2.183, 6.984, 5.7], [3.866, 6.94, 7.741], [1.613, 2.132, 9.552], [10.336, 7.292, 10.396], [2.613, 0.597, 11.603], [9.058, 6.115, 8.409], [2.547, 9.629, 10.786], [5.565, 9.463, 7.333], [1.804, 0.98, 8.457], [0.406, 4.854, 9.802], [3.583, 2.873, 5.677], [0.832, 9.074, 6.339], [9.063, 1.536, 10.189], [8.568, 6.41, 6.899], [2.002, 10.084, 9.323], [7.041, 9.083, 7.895], [3.903, 4.361, 7.974], [10.197, 7.61, 13.099], [1.005, 6.893, 8.012], [4.42, 4.039, 6.46], [9.868, 6.897, 6.01], [6.182, 8.21, 11.638], [5.543, 1.84, 10.762], [9.535, 0.22, 5.331], [8.294, 2.97, 7.96], [10.454, 0.873, 12.486], [3.882, 8.728, 10.598], [8.001, 0.454, 5.863], [0.483, 0.132, 6.065], [3.167, 1.306, 5.886], [6.786, 10.088, 5.125], [8.024, 4.979, 6.276], [1.65, 4.837, 10.846], [4.21, 6.564, 12.252], [7.459, 3.488, 12.151], [7.524, 7.674, 7.141], [7.779, 2.079, 5.685], [0.487, 0.898, 7.512], [7.094, 9.127, 9.485], [7.287, 4.658, 13.205], [7.997, 10.326, 7.392], [5.934, 3.531, 6.667], [3.774, 6.914, 6.096], [8.055, 2.627, 9.522], [2.552, 2.062, 10.866], [1.602, 8.66, 11.671], [7.532, 3.424, 6.608], [1.286, 5.872, 12.093], [3.947, 5.738, 8.847], [5.308, 9.598, 5.736], [4.627, 8.132, 5.385], [0.841, 7.464, 6.488], [4.285, 0.281, 5.319], [6.527, 2.047, 9.51], [5.738, 0.299, 11.213], [8.193, 10.085, 11.72], [9.063, 0.997, 11.764], [4.343, 5.45, 5.632], [10.468, 6.286, 9.129], [4.822, 7.451, 11.084], [8.011, 3.848, 10.636], [0.098, 6.644, 18.235], [2.047, 3.442, 11.625], [2.817, 5.48, 9.972], [5.866, 2.968, 11.927], [1.712, 0.873, 5.254], [0.082, 7.994, 14.664], [4.056, 2.251, 10.33], [3.727, 3.114, 21.868], [6.476, 8.407, 18.47], [7.362, 1.301, 16.422], [8.927, 8.36, 23.822], [1.206, 8.36, 18.732], [10.224, 3.109, 23.451], [2.313, 8.362, 22.35], [4.976, 3.11, 23.452], [6.448, 10.11, 22.06], [6.552, 1.299, 18.334], [0.038, 3.378, 14.669], [8.976, 6.608, 21.865], [9.21, 10.137, 19.798], [8.927, 1.362, 23.822], [10.224, 6.609, 23.45], [10.225, 10.108, 23.451], [7.561, 1.359, 22.347], [1.227, 4.899, 18.448], [2.54, 8.393, 20.263], [3.857, 3.015, 19.73], [10.321, 3.504, 17.86], [8.976, 10.108, 21.865], [3.678, 8.362, 23.826], [6.569, 4.832, 18.404], [7.79, 8.332, 20.18], [3.678, 4.866, 23.826], [2.312, 4.862, 22.351], [3.976, 6.588, 19.741], [10.315, 8.366, 20.158], [0.868, 4.86, 23.873], [3.678, 1.363, 23.825], [8.928, 4.861, 23.823], [1.199, 6.611, 22.062], [10.331, 4.844, 20.017], [8.978, 3.11, 21.864], [6.121, 8.359, 23.87], [10.371, 9.751, 17.982], [6.449, 3.109, 22.062], [10.106, 1.228, 16.347], [4.975, 10.109, 23.452], [1.101, 1.186, 17.786], [5.11, 1.435, 19.879], [6.12, 1.359, 23.873], [9.236, 7.575, 15.471], [1.198, 3.11, 22.063], [1.199, 10.112, 22.062], [7.562, 4.859, 22.347], [7.861, 1.323, 20.2], [2.311, 1.361, 22.351], [9.145, 6.596, 19.748], [5.109, 3.073, 17.841], [7.561, 8.36, 22.347], [3.876, 10.193, 19.719], [2.38, 2.939, 18.26], [3.376, 3.996, 14.326], [3.727, 10.111, 21.867], [4.975, 6.609, 23.451], [6.448, 6.609, 22.06], [3.727, 6.612, 21.866], [7.794, 4.899, 20.153], [10.356, 1.377, 19.503], [0.87, 8.36, 23.874], [7.261, 4.693, 16.446], [2.631, 1.335, 20.268], [9.238, 3.114, 19.74], [5.045, 4.812, 19.822], [7.74, 6.622, 18.217], [0.87, 1.359, 23.875], [5.26, 6.33, 15.031], [6.12, 4.858, 23.873], [5.014, 8.323, 19.917], [2.383, 10.079, 18.245], [2.225, 1.473, 16.007], [5.196, 6.588, 17.916], [0.681, 1.24, 14.488], [2.273, 4.922, 16.492], [6.864, 8.563, 16.473], [5.262, 10.134, 18.16], [7.82, 10.081, 18.357], [8.721, 9.895, 16.316], [0.19, 9.59, 14.891], [1.431, 4.883, 14.412], [2.522, 4.895, 20.094], [5.065, 4.998, 13.364], [7.305, 6.668, 15.746], [3.545, 6.767, 16.229], [2.607, 6.857, 18.228], [7.743, 3.077, 18.38], [1.437, 7.102, 15.018], [3.486, 3.096, 16.35], [8.204, 2.125, 12.633], [8.764, 3.061, 16.232]]}, "structure_after_r2SCAN": {"cell_angstrom": [10.5, 10.5, 29.0], "elements": "O Si O Si O O O O O O Si O Si O O O O Si O Si O O O Si O O Si O O O O Si Si Si O O Si O Si O O O O O O O Si Si Si O Si O Si Si O Si O O O O Si O Si Si O O O O O O Si O O Hf O O Hf Hf Hf Hf O Hf O O Hf O Hf Hf Hf Hf O Hf O O O Hf O O Hf Hf O O O O O O O O O O O Hf Hf O O O O O Hf O Hf Hf O Hf Hf O O O Hf O O O O O O O Hf O O O O O O O O O Lu O O O O Y O Lu O Y Lu Y O O O Lu O Y", "tags": "01110011101001001010010001100110000011100011000111010000011110111111101121121222211212222111122112211222212212121121222121121112222112111112121111111111111111111111", "positions_angstrom": [[3.092, 1.121, 7.491], [0.587, 7.429, 11.781], [5.133, 6.397, 9.793], [6.798, 9.578, 11.011], [2.183, 6.984, 5.7], [3.866, 6.94, 7.741], [1.634, 2.141, 9.539], [10.336, 7.32, 10.36], [2.642, 0.597, 11.579], [9.058, 6.115, 8.409], [2.545, 9.628, 10.776], [5.565, 9.463, 7.333], [1.804, 0.98, 8.457], [0.396, 4.857, 9.785], [3.583, 2.873, 5.677], [0.832, 9.074, 6.339], [9.014, 1.492, 10.135], [8.568, 6.41, 6.899], [1.992, 10.084, 9.313], [7.041, 9.083, 7.895], [3.903, 4.361, 7.974], [10.123, 7.607, 13.024], [1.005, 6.893, 8.012], [4.42, 4.039, 6.46], [9.868, 6.897, 6.01], [6.154, 8.221, 11.623], [5.536, 1.865, 10.764], [9.535, 0.22, 5.331], [8.294, 2.97, 7.96], [10.501, 0.819, 12.335], [3.862, 8.704, 10.566], [8.001, 0.454, 5.863], [0.483, 0.132, 6.065], [3.167, 1.306, 5.886], [6.786, 10.088, 5.125], [8.024, 4.979, 6.276], [1.635, 4.846, 10.831], [4.214, 6.523, 12.214], [7.516, 3.482, 12.15], [7.524, 7.674, 7.141], [7.779, 2.079, 5.685], [0.487, 0.898, 7.512], [7.101, 9.128, 9.48], [7.334, 4.655, 13.196], [7.997, 10.326, 7.392], [5.934, 3.531, 6.667], [3.774, 6.914, 6.096], [8.033, 2.624, 9.511], [2.538, 2.076, 10.878], [1.597, 8.67, 11.67], [7.532, 3.424, 6.608], [1.278, 5.9, 12.055], [3.947, 5.738, 8.847], [5.308, 9.598, 5.736], [4.627, 8.132, 5.385], [0.841, 7.464, 6.488], [4.285, 0.281, 5.319], [6.488, 2.098, 9.489], [5.713, 0.309, 11.168], [8.154, 10.09, 11.735], [9.07, 0.971, 11.705], [4.343, 5.45, 5.632], [10.466, 6.291, 9.122], [4.809, 7.441, 11.067], [8.037, 3.838, 10.625], [-0.022, 6.588, 18.089], [1.984, 3.448, 11.62], [2.812, 5.473, 9.958], [5.929, 2.939, 11.95], [1.712, 0.873, 5.254], [0.018, 7.977, 14.589], [4.05, 2.332, 10.393], [3.579, 3.066, 21.712], [6.347, 8.37, 18.332], [7.254, 1.261, 16.289], [8.779, 8.313, 23.666], [1.074, 8.315, 18.576], [10.076, 3.062, 23.294], [2.165, 8.314, 22.194], [4.828, 3.062, 23.296], [6.3, 10.062, 21.904], [6.442, 1.253, 18.209], [-0.012, 3.355, 14.549], [8.828, 6.561, 21.708], [9.084, 10.088, 19.651], [8.779, 1.315, 23.666], [10.076, 6.561, 23.294], [10.077, 10.061, 23.295], [7.413, 1.312, 22.191], [1.102, 4.848, 18.305], [2.398, 8.348, 20.105], [3.736, 2.971, 19.594], [10.223, 3.435, 17.724], [8.828, 10.061, 21.709], [3.53, 8.315, 23.67], [6.436, 4.771, 18.264], [7.654, 8.279, 20.019], [3.53, 4.819, 23.67], [2.164, 4.815, 22.195], [3.843, 6.549, 19.597], [10.181, 8.314, 19.998], [0.72, 4.812, 23.716], [3.53, 1.315, 23.669], [8.78, 4.814, 23.667], [1.051, 6.564, 21.905], [10.203, 4.799, 19.866], [8.83, 3.062, 21.708], [5.973, 8.311, 23.714], [10.251, 9.729, 17.846], [6.301, 3.062, 21.906], [9.989, 1.198, 16.216], [4.827, 10.061, 23.295], [0.974, 1.147, 17.674], [4.98, 1.395, 19.736], [5.972, 1.312, 23.717], [9.175, 7.575, 15.4], [1.05, 3.062, 21.907], [1.051, 10.064, 21.906], [7.414, 4.812, 22.191], [7.723, 1.274, 20.042], [2.163, 1.314, 22.195], [9.016, 6.548, 19.593], [5.013, 3.036, 17.708], [7.413, 8.313, 22.191], [3.742, 10.149, 19.569], [2.275, 2.896, 18.114], [3.344, 3.951, 14.211], [3.579, 10.063, 21.711], [4.827, 6.561, 23.294], [6.3, 6.562, 21.904], [3.579, 6.565, 21.71], [7.659, 4.857, 19.994], [10.224, 1.332, 19.376], [0.722, 8.312, 23.718], [7.114, 4.618, 16.301], [2.49, 1.29, 20.104], [9.115, 3.072, 19.599], [4.911, 4.765, 19.679], [7.629, 6.57, 18.038], [0.722, 1.312, 23.718], [5.201, 6.299, 14.935], [5.972, 4.811, 23.716], [4.877, 8.282, 19.766], [2.26, 10.04, 18.096], [2.125, 1.419, 15.884], [5.08, 6.537, 17.788], [0.601, 1.213, 14.395], [2.204, 4.874, 16.365], [6.744, 8.532, 16.335], [5.142, 10.097, 18.024], [7.697, 10.035, 18.211], [8.597, 9.87, 16.18], [0.142, 9.57, 14.793], [1.385, 4.836, 14.319], [2.387, 4.86, 19.937], [5.072, 4.941, 13.328], [7.252, 6.627, 15.677], [3.48, 6.737, 16.11], [2.491, 6.833, 18.069], [7.638, 3.031, 18.23], [1.364, 7.077, 14.92], [3.4, 3.028, 16.219], [8.284, 2.124, 12.613], [8.639, 3.015, 16.095]]}, "run_times": ["melt and quench of 2 cells with the learned potential PET-MAD, 64 runs (164 atoms): 2,047 to 5,212 s each on 4 vCPUs (AMD EPYC, Intel Xeon).", "r²SCAN relaxation, 128 runs (164 atoms): 135 to 1,045 s each on 16 vCPUs (AMD EPYC, Intel Xeon).", "HSE06 single point, 4 runs (164 atoms): 810 to 1,024 s each on 16 vCPUs (Intel Xeon)."]}